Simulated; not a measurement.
{"formula": "CoRh2Al4", "space_group": "P4/mmm", "property": "relaxed structure and formation energy", "method": {"name": "r²SCAN", "program": "dft", "known_error": "On magnetic metals in our tests, it missed measured formation enthalpies by 0.08 eV per atom and volumes by 2% on average. Its competing phases and elements may have used any of our builds. Put on one zero, their energies agreed within 0.13 meV per atom in nine of ten, but about one magnetic run in fifty ended in another state."}, "notes": ["A learned potential took the relaxation's first steps, and DFT finished it. No distortion of lower symmetry was looked for, except any that an order of spins or orbitals brings, so the crystal may be unstable against one.", "The hull is built from a list of measured and predicted phases of these elements, in the same method. Most of those were relaxed by a learned potential and then loosely by DFT, which in a few left the potential's cell as it was.", "In our tests the cohesive energies of 22 transition metals missed by 0.4 eV per atom on average, and a compound carries its elements' errors in proportion.", "The states at the Fermi level are averaged over about 0.1 eV.", "A label such as Rh1 counts that element's sites, in the structure's order.", "The formation energy is relative to ferromagnetic fcc Co (lower in r²SCAN than its usual form), fcc Rh and fcc Al.", "Our list of phases has no other structure of this formula, so none was compared.", "r²SCAN puts the magnetic metals Cr, Fe and Co too low in energy beside many of their compounds, so one that has been made can seem unstable, most of all where that element is among its competing phases. In our tests, the formation energies of CoSb, Co₂P, Zr₂Co, HfCo₂, FeGe, FeSi and Cr₃Si lay about 0.1 to 0.2 eV per atom above measured ones, but those of Pt's alloys with Cr or Fe (CrPt₃, FePt, FePt₃ and Fe₃Pt) lay about as far below.", "r²SCAN can give a metal moments that are too large, or that the real one lacks, and can choose the wrong order."], "values": {"formation_energy_eV_per_atom": -0.804, "energy_above_hull_meV_per_atom": 60, "cohesive_energy_eV_per_atom": 5.09, "band_gap_eV": 0.0, "states_at_fermi_level_per_eV_per_atom": 0.37, "unenhanced_sommerfeld_coefficient_mJ_per_K2_per_mol_of_atoms": 0.87, "density_g_per_cm3": 6.23, "volume_Å3_per_atom": 14.18, "magnetic_order": "antiferromagnetic", "kind_of_order_is_decided_in_this_method": true, "net_moment_μB_per_formula_unit": 0.0, "dimensions_of_bonding": 3, "is_polar": false, "nearest_neighbours_Å": {"Rh–Al": 2.52, "Co–Al": 2.53}, "neighbours": {"Co": "8 Al at 2.53 Å and 6 Rh (2 at 2.88 and 4 at 2.94 Å)", "Rh1": "8 Al at 2.52 Å and 2 Co at 2.88 Å", "Rh2": "8 Al at 2.53 Å and 4 Co at 2.94 Å [distorted cuboctahedron]", "Al": "4 Rh (2 at 2.52 and 2 at 2.53 Å), 2 Co at 2.53 Å and 6 Al (1 at 2.86, 1 at 2.90 and 4 at 2.94 Å)"}, "lowest_mixture_of_other_formulas": [{"formula": "RhAl", "space_group": "Pm-3m", "share_of_atoms": 0.381, "formation_energy_eV_per_atom": -1.167, "structure_is_from": "the Materials Project"}, {"formula": "Rh2Al5", "space_group": "P6_3/mmc", "share_of_atoms": 0.333, "formation_energy_eV_per_atom": -0.797, "structure_is_from": "the Materials Project"}, {"formula": "CoAl", "space_group": "Pm-3m", "share_of_atoms": 0.286, "formation_energy_eV_per_atom": -0.537, "structure_is_from": "the Materials Project"}], "energy_above_that_mixture_meV_per_atom": 60}, "structure": {"cell": {"a": 4.152, "c": 5.759}, "sites": [["Co", "1a", 0, 0, 0], ["Rh", "1b", 0, 0, 0.5], ["Rh", "1c", 0.5, 0.5, 0], ["Al", "4i", 0, 0.5, 0.2517]], "relaxed_in": "r²SCAN", "before_relaxation": {"source": "a calculated one from the Alexandria database", "space_group": "P4/mmm", "cell": {"a": 4.174, "c": 5.78}, "sites": [["Co", "1a", 0, 0, 0], ["Rh", "1b", 0, 0, 0.5], ["Rh", "1c", 0.5, 0.5, 0], ["Al", "4i", 0, 0.5, 0.2533]]}}, "run_times": {"relaxation_and_ground_state": ["The learned potential PET-OMat, first guess at the structure, which DFT may not use (7 atoms): 8 s on 4 vCPUs (AMD EPYC).", "r²SCAN single point, 9 runs: from 6 s (7 atoms, 490 k-points, light settings) to 18 s (7 atoms, 864 k-points, spin-polarised) on 4 vCPUs (AMD EPYC), summing to 1.9 min.", "r²SCAN single point, 3 runs (spin-polarised): from 12 s (14 atoms, 256 k-points, light settings) to 17 s (28 atoms, 128 k-points, light settings) on 16 vCPUs (AMD EPYC), summing to 43 s.", "r²SCAN relaxation, 3 runs (spin-polarised, 4 steps): from 7 s (7 atoms, 392 k-points) to 18 s (14 atoms, 432 k-points) on 16 vCPUs (AMD EPYC), summing to 42 s.", "r²SCAN single point (14 atoms, 250 k-points, spin-polarised, light settings): 38 s on 16 vCPUs (AMD EPYC).", "r²SCAN single point with band energies (14 atoms, 432 k-points, bands at 125 k-points, spin-polarised): 20 s on 16 vCPUs (AMD EPYC).", "Together these used 46 vCPU-minutes."]}}